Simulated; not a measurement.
{"formula": "ScVO2(SeO3)2", "space_group": "P2_1/c", "property": "point defect", "of": {"defect": "Cr on Sc's site"}, "method": {"name": "r²SCAN supercell at one k-point, searched from several starting structures in PBEsol, relaxed in VASP, given its energies by single points in our DFT code, corrected for its size, and set against HSE06's band edges", "program": "VASP 6.6.1 for the supercells' structures, with our DFT code for their energies, our DFT code for the band edges and the permittivity, and pydefect 0.10.1 for the correction", "known_error": "Twenty-nine levels of Ti to Cu, nearly all in tetrahedral semiconductors, were 0.2 eV from measured ones on average, but both in gaps of over 3.5 eV were 0.8 too high; formation energies were 0.5 eV off for Schottky and Frenkel pairs, nearly all in halides, and a like calculation of neutral oxygen vacancies was 0.8 eV off. All those tests but the oxygen vacancies' had VASP's energies for the supercells, and not our DFT code's. The cells weren't relaxed again in our DFT code, which would usually change the energies only slightly. A capture's relaxation and emission peak are more sensitive to that."}, "notes": ["Charges from +3 to −1 were calculated, in a supercell of 96 atoms whose images lie 9.2 Å apart. There, at one mean-value k-point, away from Γ, VASP relaxed 32 defect structures with PBEsol, and then, with r²SCAN, the best at each charge that the defect held. A relaxation stops, often at its first step in the second functional, once it is predicted to gain under 4 meV more in the first or 8 meV in the second, and that gain is counted. One that runs out of steps may have up to 50 meV left. The size correction (after Kumagai and Oba) uses a static permittivity of 7.0 to 10.4 by axis.", "The remaining notes are on the crystal's structure and ground state.", "A real form can lie above another if it is made at high pressure or temperature. DFT can also misrank two forms, as r²SCAN puts rutile above anatase, and hcp Co above bcc.", "In our tests on thirteen oxides of pentavalent V, the gap in r²SCAN was from 13% narrower than the measured one to 30% wider, and more often wider."], "caution": "The crystal's structure or ground state is in some doubt; see the notes after the results.", "structure": {"cell": {"a": 6.621, "b": 15.919, "c": 6.683, "beta": 92.87}, "sites": [["Sc", "4e", 0.0584, 0.1983, 0.3555], ["V", "4e", 0.3314, 0.0166, 0.3152], ["Se", "4e", 0.0417, 0.1049, 0.851], ["Se", "4e", 0.4338, 0.684, 0.9731], ["O", "4e", 0.0247, 0.1766, 0.0361], ["O", "4e", 0.07, 0.1818, 0.6776], ["O", "4e", 0.1205, 0.0688, 0.3676], ["O", "4e", 0.2088, 0.5809, 0.6926], ["O", "4e", 0.2511, 0.6836, 0.1374], ["O", "4e", 0.37, 0.2177, 0.3828], ["O", "4e", 0.4242, 0.0618, 0.1301], ["O", "4e", 0.4956, 0.5723, 0.9694]], "relaxed_in": "r²SCAN", "starting_structure": "a measured one from the Crystallography Open Database"}, "values": {"host_band_gap_eV": 3.96, "stable_charges": [2, 1, 0, -1], "transition_levels": [{"charges": "+2/+1", "above_valence_band_eV": 0.12, "below_conduction_band_eV": 3.83}, {"charges": "+1/0", "above_valence_band_eV": 0.94, "below_conduction_band_eV": 3.02}, {"charges": "0/-1", "above_valence_band_eV": 3.24, "below_conduction_band_eV": 0.72}], "formation_energy_with_fermi_level_at_valence_band_top_eV": {"+3": -0.01, "+2": -0.25, "+1": -0.13, "0": 0.81, "-1": 4.04}, "formation_energy_with_fermi_level_in_mid_gap_eV": 0.81, "growth_for_these_energies": {"favours_the_defect": "most", "chemical_potentials_from_elements_at_0_K_eV": {"Cr": -4.83, "Sc": -8.61}, "in_equilibrium_with": ["O₂ gas at 1000 K and 1 bar", "elemental Se", "solid Sc₂(SeO₃)₃ from the Materials Project", "solid Cr₂V₄O₁₃ from the Materials Project"]}, "unpaired_electrons": {"+2": 1, "+1": 2, "0": 3, "-1": null}, "capture_of_a_carrier": {"charge_before": 1, "captures": "electron", "zero_phonon_line_eV": 3.02, "relaxation_energy_eV": 0.81, "mean_phonon_energy_meV": 78, "huang_rhys_factor": 10.4, "classical_barrier_to_nonradiative_capture_eV": 1.52, "emission_peak_if_radiative_eV": 2.21, "emission_width_at_300_K_eV": 0.62}}, "ground_state": {"method": "r²SCAN", "program": "our DFT code", "energy_above_hull_meV_per_atom": 7, "magnetic_order": "none"}, "notes_on_the_results": {"notes": ["Aligned by the mean electrostatic potential, HSE06's valence-band top lies 0.57 eV below r²SCAN's, and its conduction-band bottom 0.64 eV above r²SCAN's, whose gap is 2.75 eV with the supercell's settings. Unless it is said below, a deep level stays put while those edges move, so its depth changes by that edge's shift.", "The formation energies and levels are from single points in our DFT code with r²SCAN, at the same k-point, on the structures that VASP relaxed: the perfect cell's and the defect's at charges of +3, +2, +1, 0 and −1. The elements' energies are our DFT code's too, as the chemical potentials are. The structures, the spins, the orbitals that decide which states count and the relaxation that follows a capture are VASP's. So are r²SCAN's own gap and band edges above, and the energy by which the perfect crystal traps a carrier, which therefore compares only roughly with the energies here.", "At a charge of +2, with one unpaired electron and 72% of the atoms' spin on one Cr, it has 6 O at 1.74 to 2.03 Å, where Sc had 7 O at 2.07 to 2.34 Å (of which 1 O is now 3.20 Å away), and lies 0.3 Å off the site. At a charge of +1, with two unpaired electrons and 87% of the atoms' spin on one Cr, it has 6 O at 1.79 to 2.03 Å, where Sc had 7 O at 2.07 to 2.34 Å (of which 1 O is now 3.09 Å away). At a charge of 0, with three unpaired electrons and 92% of the atoms' spin on one Cr, it has 6 O at 1.90 to 2.08 Å, where Sc had 7 O at 2.07 to 2.34 Å (of which 1 O is now 3.10 Å away). At a charge of −1, with four unpaired electrons and 66% of the atoms' spin on one Cr, it has 6 O at 1.86 to 2.14 Å, where Sc had 7 O at 2.07 to 2.34 Å (of which 1 O is now 3.08 Å away).", "At a charge of +3 it or the atoms near it can rearrange, but the best such structure that was found misses being stable by 0.24 eV where it comes nearest: it has 7 O at 1.60 to 2.26 Å, where Sc had 7 O at 2.07 to 2.34 Å.", "At a charge of +1 the defect can capture an electron from the conduction-band bottom, which frees 3.02 eV. The atoms then move, by 2.1 amu^½ Å in mass-weighted distance, and give 0.81 eV to phonons, so the emission peaks at 2.21 eV. Of that relaxation, 0.22 eV is the correction for the cell's size, mostly for the ions' polarisation beyond it. The motion and its forces are only those within the cell. By the forces that set off that motion, the phonons' mean energy is 78 meV, and so the Huang–Rhys factor is 10. That makes the band 0.59 eV wide at half its height in the cold, and 0.62 eV at 300 K. The two states' parabolas cross 1.5 eV up, which is the classical barrier to capture without light. Any error in HSE06's gap passes into these energies. Stiff modes rule the phonons' mean energy, so the Huang–Rhys factor is a lower bound. This isn't the light of a transition within Cr's own d or f shells, which wasn't calculated. The electron is taken from its band's edge, though by this method it first traps itself in this crystal, by 0.82 eV, which would lower the zero-phonon line by as much. In our tests in GaN, this method's emission peaks were 0.15 to 0.9 eV too low.", "At a charge of +1 and −1 at least one starting structure didn't settle, or rearranged the whole cell, and is left out. Where Cr has a partly filled d or f shell, its levels are less sure, since r²SCAN misplaces such a shell. The spin isn't settled, since with two unpaired electrons the charge of −1 lies only about 0.01 eV higher than with four. That near the valence-band top, and at so high a charge, (+2/+1) may not lie in the gap at all, given the error of the correction for the cell's size.", "O₂ is taken as no richer than at 1000 K and 1 bar, and all else is at 0 K. With the Fermi level less than 0.13 eV above the valence-band top its energy is below zero, so it would form until it had pushed the Fermi level back.", "The level (+2/+1) lies inside r²SCAN's own valence band, and would leave the gap if it moved with that edge to HSE06's. By this method, the last hole at a charge of +2 is bound hardly more deeply, if at all, than one that traps itself in the perfect crystal, which gains 0.47 eV with its self-interaction avoided. So it may belong or pass to the host, and that charge may not be stable. By this method, the last electron at a charge of −1 is bound hardly more deeply, if at all, than one that traps itself in the perfect crystal, which gains 0.82 eV with its self-interaction avoided. So it may belong or pass to the host, and that charge may not be stable. Only the nearest neighbours are listed, so longer bonds may be left out. In such a compound of V, HSE06's gap may be too wide as well as too narrow, and the levels' depths err with it. The edges' error also passes into the formation energies of charged states, and of those with a shallow or localised carrier.", "The remaining notes are on the crystal's structure and ground state.", "The crystal lies 7 meV per atom above another structure of this formula, a measured one (COD 4336278) in space group P2_1/c too but with its atoms arranged differently."]}, "run_times": {"this_property": ["Our DFT code, r²SCAN single point (48 atoms, 16 k-points): 14 s on 16 vCPUs (AMD EPYC).", "Our DFT code, HSE06 single point with band energies (48 atoms, 16 k-points, bands at 1 k-point): 7.8 min on 32 vCPUs (AMD EPYC).", "Our DFT code, r²SCAN single point with band energies (48 atoms, 30 k-points, bands at 4 k-points): 20 s on 16 vCPUs (AMD EPYC).", "Our DFT code, r²SCAN DFPT Γ-point phonons, permittivity and Born charges with their ground state (48 atoms, 24 k-points, further k-points of its own for the field's response): 5.2 min on 16 vCPUs (AMD EPYC).", "pydefect, finite-size charge corrections, 30 runs: 2 to 4 s each on 4 vCPUs, summing to 84 s.", "Our DFT code, r²SCAN single point, 6 runs (96 atoms, 1 k-point): from 40 s (charged cell) to 5.2 min (spin-polarised, charged cell) on 4 vCPUs (Intel Xeon), summing to 17 min.", "Its runs, timed or not, include those on the perfect crystal, and any on an element, but not those behind its hull of competing phases."]}}